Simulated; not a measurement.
{"formula": "Zn2SeS", "space_group": "P3m1", "property": "orbital make-up of the electronic states", "method": {"name": "r²SCAN, with Löwdin's projections of the states", "program": "our DFT code", "known_error": "In our tests on 61 crystals, our DFT code and VASP agreed within 0.05 eV on a centre and 1 point on a share nine times in ten, but another choice of orbitals often changes a share by 10 to 60% of itself, and typically moves a centre by 0.1 eV, or by 0.3 for an early metal's d and 0.7 for a metal's p."}, "notes": ["Our DFT code projects the states on free atoms' orbitals, made orthogonal by Löwdin's method, and our own script averages over energy, so counts and shares are approximate.", "A shell's centre is the mean energy of the middle 80% of its filled states, over all its element's atoms, and its marks are the means around their 10% and 90% points. Its count includes its share of the bonds, so a formally empty shell has one too.", "In our tests against measurement (in arXiv:1505.05245 and arXiv:2007.11150), r²SCAN put the d states of Zn and Cd 1.6 to 3.2 eV too high.", "Energies are from the valence-band top, and states are counted down to −17 eV. A shell may have gaps between its marks, so its centre is a mean and needn't be a level. Weight in a distant band can pull a mark far out, and the centre too.", "The shares of the highest filled and the lowest empty state are means over any states that are degenerate with them. Those within 0.3 eV can differ, since a flatter band nearby can outweigh that state.", "These states are calculated without spin–orbit coupling, which would split Se 4p.", "The remaining notes are on the crystal's structure and ground state.", "The gap in r²SCAN is typically 20 to 30% too narrow, by our tests."], "caution": "Some of these results are doubtful; see the notes after them.", "values": {"filled_shells": {"Zn 3d": {"electrons_per_atom": 10.0, "centre_eV": -6.46, "lower_mark_eV": -6.8, "upper_mark_eV": -5.7}, "Se 4p": {"electrons_per_atom": 5.2, "centre_eV": -2.47, "lower_mark_eV": -5.6, "upper_mark_eV": -0.8}, "S 3p": {"electrons_per_atom": 5.2, "centre_eV": -2.98, "lower_mark_eV": -6.0, "upper_mark_eV": -1.3}}, "shares_within_0.3_eV_of_the_valence_band_top_percent": {"Se 4p": 77, "S 3p": 14, "Zn 3d": 7, "the rest": 3}, "shares_within_0.3_eV_of_the_conduction_band_bottom_percent": {"S 3p": 4, "Se 4p": 3, "the rest": 93}, "shares_of_the_highest_filled_state_percent": {"Se 4p": 76, "S 3p": 15, "Zn 3d": 7, "the rest": 2}, "shares_of_the_lowest_empty_state_percent": {"the rest": 99}}, "structure": {"cell": {"a": 3.903, "c": 6.411}, "sites": [["Zn", "1a", 0, 0, 0], ["Zn", "1b", "1/3", "2/3", 0.4775], ["Se", "1a", 0, 0, 0.6166], ["S", "1b", "1/3", "2/3", 0.1136]], "relaxed_in": "r²SCAN", "starting_structure": "a calculated one from the Open Quantum Materials Database"}, "ground_state": {"method": "r²SCAN", "program": "our DFT code", "energy_above_hull_meV_per_atom": 16, "magnetic_order": "none"}, "notes_on_the_results": {"notes": ["The rest of the states lies in shells that aren't named, such as most elements' outer s, or in no orbital, as between the atoms. At the conduction-band bottom it is so large that the named shells are a poor description. Most metals' empty p shells aren't projected on, so their neighbours' counts and shares take in part of that weight.", "The remaining notes are on the crystal's structure and ground state.", "Another structure of this formula, one from the Materials Project in space group P-4m2, lies 6 meV per atom below the crystal."]}, "run_times": {"this_property": ["Our DFT code, r²SCAN single point with density of states (4 atoms, 256 k-points, 2,304-point k-mesh for the density of states): 15 s on 4 vCPUs (AMD EPYC)."]}}